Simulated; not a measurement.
{"formula": "Gd0.625Sc0.375AlO3", "space_group": "Pnma", "property": "random alloy", "of": {"alloy": "Gd1-xScxAlO3", "x": 0.375}, "method": {"name": "r²SCAN on a special quasirandom cell of 80 atoms, at 0 K and without the entropy of mixing; the gap is HSE06's without spin–orbit coupling, from that cell's highest filled level to its lowest empty one", "program": "The DFT code, and icet 4.0 for the arrangement"}, "notes": ["The gap is that of one small arrangement, whose outermost levels may lie on a few atoms, so it can differ in a larger cell.", "r²SCAN can choose the wrong magnetic order for an end member, or give one to a crystal that really has none.", "The distances are means over each shared site's 8 nearest atoms.", "Our list of phases has no other structure of this formula, so none was compared."], "values": {"band_gap_eV": 6.38, "mixing_energy_meV_per_atom": 28.8, "interaction_parameter_eV_per_shared_site": 0.615, "formation_energy_eV_per_atom": -3.546, "net_spin_moment_μB_per_atom": 0.0, "mean_sizes_of_spin_moments_in_atomic_spheres_μB": {"Gd": 6.84}, "density_g_per_cm3": 6.3, "volume_Å3_per_atom": 10.02, "volume_above_vegards_law_percent": 0.7, "mean_nearest_neighbour_distances_Å": {"Gd–O": 2.42, "Sc–O": 2.32}}, "structure": {"cell": {"a": 5.297, "b": 7.364, "c": 5.137}, "sites": [[{"Gd": 0.625, "Sc": 0.375}, "4c", 0.0538, 0.25, 0.4855], ["Al", "4a", 0, 0, 0], ["O", "4c", 0.4735, 0.25, 0.5927], ["O", "8d", 0.2059, 0.5489, 0.7053]], "relaxed_in": "r²SCAN", "starting_structure": "one between the relaxed GdAlO3 and ScAlO3, both begun in the structure of GdAlO3, which is a measured one from the Crystallography Open Database"}, "ground_state": {"method": "r²SCAN", "program": "dft", "energy_above_hull_meV_per_atom": 44}, "notes_on_the_results": {"notes": ["Among measured and predicted phases the hull is of Gd3Sc2Al3O12 (Ia-3d), Al2O3 (R-3c) and Gd3Al5O12 (Ia-3d), and lies 15 meV per atom below the end members in this structure, from which the mixing energy is taken.", "The cell's spins were started in the antiferromagnetic order that was found for GdAlO3. No other start was tried, so a lower state may exist, and a real alloy's spins may be disordered. The mixing energy is taken from each end member's own lowest state, which for ScAlO3 has no moments.", "The search for the arrangement kept half of the Sc atoms on the sites of each direction of spin, as a random alloy has them on average. The cell is partly ordered, since its pairs' correlations miss a random alloy's by up to 0.56, so its mixing energy may differ from a random alloy's.", "The structure is the supercell's average, in GdAlO3's symmetry, and the atoms lie up to 0.17 Å from its sites. A learned potential took the relaxation's first steps, and DFT finished it.", "The formation energy is relative to ferromagnetic hcp Gd, hcp Sc (ferromagnetic in r²SCAN, unlike the real metal; the moments lower it by about 40 meV per atom), fcc Al and O₂ molecules."], "on_the_method": {"known_error": "In our tests on 19 crystals other than halides to which it gave over 6 eV, HSE06 missed the measured gap, mostly an edge of absorption, by 0.65 eV on average, and was usually too narrow."}}, "run_times": {"this_property": ["r²SCAN single point, 14 runs (20 atoms): from 13 s (54 k-points, spin-polarised, light settings) to 69 s (200 k-points, spin-polarised) on 4 vCPUs, summing to 4.8 min.", "r²SCAN single point, 10 runs (spin-polarised): from 7 s (40 atoms, 3×3×3 k-mesh, light settings) to 17 min (80 atoms, 48 k-points) on 16 vCPUs, summing to 18 min.", "r²SCAN relaxation, 3 runs: from 8 s (20 atoms, 54 k-points, spin-polarised, 6 steps) to 4.2 min (80 atoms, 3×3×3 k-mesh, spin-polarised, 5 steps) on 16 vCPUs, summing to 4.5 min.", "r²SCAN relaxation (20 atoms, 36 k-points, 5 steps): 14 s on 4 vCPUs (AMD EPYC).", "r²SCAN single point with band energies, 4 runs: from 8 s (20 atoms, 72 k-points, bands at 91 k-points) to 6.4 min (80 atoms, 48 k-points, bands at 22 k-points, spin-polarised) on 16 vCPUs, summing to 12 min.", "r²SCAN single point with band energies, 3 runs (20 atoms): from 13 s (72 k-points, bands at 30 k-points) to 2.5 min (200 k-points, bands at 18 k-points, spin-polarised) on 4 vCPUs, summing to 4.4 min.", "The learned potential PET-MAD, first guess at the structure, which DFT may not use (20 atoms): 11 s on 4 vCPUs (Intel Xeon).", "The learned potential PET-OMat, relaxations of the shaken end members, with the choice of their supercell (80 atoms): 26 s on 4 vCPUs (Intel Xeon).", "icet and the learned potential PET-OMat, search for a special quasirandom structure, and its relaxation to start DFT from, 2 runs (80 atoms): 27 to 45 s each on 4 vCPUs.", "HSE06 single point with band energies (80 atoms, 8 k-points, bands at 1 k-point, spin-polarised): 11 min on 32 vCPUs (Intel Xeon).", "Together these used 16 vCPU-hours.", "Its runs, timed or not, include those on its pure end members."]}}